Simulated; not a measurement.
{"formula": "Ni8Ir2Ga", "space_group": "C2/m", "property": "orbital make-up of the electronic states", "method": {"name": "r²SCAN, with Löwdin's projections of the states", "program": "our DFT code", "known_error": "In our tests on 61 crystals, our DFT code and VASP agreed within 0.05 eV on a centre and 1 point on a share nine times in ten, but another choice of orbitals often changes a share by 10 to 60% of itself, and typically moves a centre by 0.1 eV, or by 0.3 for an early metal's d and 0.7 for a metal's p."}, "notes": ["Our DFT code projects the states on free atoms' orbitals, made orthogonal by Löwdin's method, and our own script averages over energy, so counts and shares are approximate.", "A shell's centre is the mean energy of the middle 80% of its filled states, over all its element's atoms, and its marks are the means around their 10% and 90% points. Its count includes its share of the bonds, so a formally empty shell has one too.", "Energies are from the Fermi level, and states are counted down to −12 eV, or −17 for Ga 4s and Ga 4p. A shell may have gaps between its marks, so its centre is a mean and needn't be a level. Weight in a distant band can pull a mark far out, and the centre too.", "Densities of states are of both spins, and are converged to about 5%, except beside narrow peaks and in dips. Those at the Fermi level are averaged over about 0.1 eV, so beside a steep edge they take in its tail.", "The rest of the states lies in shells that aren't named, such as most elements' outer s, or in no orbital, as between the atoms. Most metals' empty p shells aren't projected on, so their neighbours' counts and shares take in part of that weight.", "These states are calculated without spin–orbit coupling, which would split Ir 5d.", "The remaining notes are on the crystal's structure and ground state.", "r²SCAN can give a metal moments that are too large, or that the real one lacks, and can choose the wrong order."], "structure": {"cell": {"a": 12.898, "b": 3.587, "c": 5.681, "beta": 105.6}, "sites": [["Ni", "4i", 0.0877, 0, 0.4525], ["Ni", "4i", 0.181, 0, 0.915], ["Ni", "4i", 0.3665, 0, 0.8205], ["Ni", "4i", 0.4544, 0, 0.275], ["Ir", "4i", 0.2755, 0, 0.3591], ["Ga", "2a", 0, 0, 0]], "relaxed_in": "r²SCAN", "starting_structure": "a calculated one from the Alexandria database"}, "values": {"filled_shells": {"Ni 3d": {"electrons_per_atom": 8.8, "centre_eV": -2.17, "lower_mark_eV": -4.2, "upper_mark_eV": -0.7}, "Ir 5d": {"electrons_per_atom": 8.0, "centre_eV": -3.75, "lower_mark_eV": -6.0, "upper_mark_eV": -0.7}, "Ga 4s": {"electrons_per_atom": 1.3, "centre_eV": -7.79, "lower_mark_eV": -9.9, "upper_mark_eV": -3.6}, "Ga 4p": {"electrons_per_atom": 2.7, "centre_eV": -4.34, "lower_mark_eV": -7.2, "upper_mark_eV": -1.6}}, "states_at_the_fermi_level_per_eV_per_atom": 1.02, "mean_states_per_eV_per_atom_in_ranges_from_the_fermi_level": {"−1.5 to 0 eV": 1.66, "−0.3 to 0 eV": 1.01, "0 to 0.3 eV": 0.99, "0 to 1.5 eV": 0.64}, "shares_at_the_fermi_level_percent": {"Ni 3d": 75, "Ir 5d": 18, "Ga 4p": 2, "the rest": 5}, "states_at_the_fermi_level_per_eV_per_atom_of_its_element": {"Ni 3d": 1.05, "Ir 5d": 1.02, "Ga 4s": 0.05, "Ga 4p": 0.17}}, "ground_state": {"method": "r²SCAN", "program": "our DFT code", "energy_above_hull_meV_per_atom": 26, "magnetic_order": "ferromagnetic"}, "notes_on_the_results": {"notes": ["Within 1.5 eV of the Fermi level the density of states, per eV and atom and averaged over about 0.1 eV, is highest (2.27) at −1.25 eV. Within 1.5 eV of the Fermi level it is lowest (0.34) at the upper end of that range."]}, "run_times": {"this_property": ["Our DFT code, r²SCAN single point with density of states (11 atoms, 700 k-points, 4,332-point k-mesh for the density of states, spin-polarised): 3.3 min on 16 vCPUs (AMD EPYC)."]}}